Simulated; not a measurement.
{"title": "Diffusion of B through VC, as an interstitial", "series": ["B in conducting carbides, between the sites", "Light impurities in VC, between the sites"], "method": "Plane-wave PAW DFT in VASP 6.6.1, in a neutral periodic cell of the ideal crystal, of fixed size, with no spin–orbit coupling. The supercells have no spin, though PBEsol tested the guest's main structures for a moment. The learned potentials PET-OMat-S 1.0 and PET-MAD-S 1.6 proposed structures and shaped the optimiser's steps, and give none of the values. r²SCAN relaxed them with quicker settings: a coarse 2×2×2 k-mesh, a smearing of 0.2 eV, a cutoff of 400 eV, and softer PAW datasets, some with fewer semicore shells. Those also gave the guest's force constants, by central differences with the host held still. Its final energies are single points at 500 eV, with the recommended or harder datasets, on a 5×5×5 mesh in the coarse mesh's density (Harris's energy), extrapolated from a smearing of 0.1 eV to none. For those each structure was given any symmetry that it had within 0.1 Å, and stretched to those datasets' lattice, which was relaxed at 800 eV. r²SCAN+rVV10, PBEsol and RPBE gave single points at those structures on the coarse mesh, stretched to each one's own lattice (for r²SCAN+rVV10 only to first order, by the pressure), and take r²SCAN's correction for the mesh and its force constants. Each relaxed its own gases and elements.", "search": "Between them the potentials found 13 forms and tried 79 paths. r²SCAN's runs on those that could matter numbered 9 for single points, 1 for relaxations and 1 for searches for saddles. Each new saddle that converged was followed down to its ends. Twenty random cases were searched again, harder and from another seed but with the same potentials. They gave no path that was over 0.02 eV (1%) lower. The guest may push out a host atom that stays near, but the crystal has no other defect. In a real film, grain boundaries are often much faster than the lattice.", "definitions": "A migration barrier is the highest saddle of the lowest path found on which the guest can travel without end in those directions, over its lowest form. Directions are on the conventional cell's three axes. The diffusivity is a lone interstitial's, from harmonic transition-state theory for each hop found, summed over the crystal's network of them. It counts only the guest's own vibrations, and leaves out the host's, tunnelling, recrossing, expansion, melting and changes of phase. The theory fails where a barrier is under a few kT, and an error of 0.1 eV is 0.75 decades at 400 °C. The activation energy and D₀ are those of the tangent to ln D against 1/kT. The permeability is the interstitials' steady flux times a film's thickness, with 1 bar of each named gas on one side and no guest on the other. It assumes a dilute solution, surfaces in equilibrium with the gases, and that no compound of the guest forms, so under a reactive gas it's only a coefficient, to be scaled down to the guest's real activity. A relaxation volume is the defect's swelling of the crystal at a fixed shape: the rise in the cell's pressure times its volume, over the bulk modulus for an even scaling of the perfect crystal. A free crystal's can differ much where the crystal is anisotropic or its atoms shift under pressure, and a small one even in sign. The strain energy is roughly what the even swelling would release, and hasn't been taken off.", "known_errors": "The main method was set against measurements of B, C, N or O in compounds: 1 of its activation energies was off by 8% (0.17 eV too high). That had too few cases for a verdict. Any other quantity here is unchecked. In tests, a still finer mesh moved barriers by up to 0.04 eV (3%) in eight cases, harder datasets at 600 eV by up to 0.01 eV (1%) in six, and a self-consistent density by as much in five. The fine mesh's own correction can be 0.2 eV (about 10%), so the path that the coarse one chose may not be quite the lowest. The cell's size wasn't tested. Relaxation volumes come from the coarse mesh, and were up to 12% off for five interstitials, and probably about 20% for copper's vacancy, though one doubtful test gave 50%. A hop that seemed to lie well under the highest had only one single point, which can miss its top.", "doubts": ["In tests with spin in another program, r²SCAN gave this crystal moments, alone or around a vacancy, which are probably an error of that functional. These runs leave them out."], "host": {"name": "VC", "structure": "rock salt", "space_group": "Fm-3m (225)", "r²SCAN lattice constants, Å": [4.147, 4.147, 4.147], "r²SCAN bulk modulus, under a uniform stretch with no relaxation, GPa": 322, "supercell": "128 sites, about 12 Å or more from their images", "formation energy, eV per atom": {"r²SCAN": -0.58, "r²SCAN+rVV10": -0.59, "PBEsol": -0.53, "RPBE": -0.48}, "r²SCAN mean Bader charges, e": {"V": 1.58, "C": -1.58}}, "traps": "In r²SCAN, the C vacancy binds this guest by 1.00 eV. In r²SCAN, the V vacancy binds this guest by 2.61 eV. That vacancy isn't a plain one: when alone a host atom leaves its site, and with the guest a host atom leaves its site. With vacancies in equilibrium, r²SCAN has at most about 10^-11 of the guests as interstitials at 400 °C. So a measured diffusivity would be that much lower, unless the guest moves faster with vacancies, which wasn't calculated. Such traps lower the effective diffusivity, but not the steady permeation by interstitials.", "values": {"migration barrier in all three dimensions, eV": {"static": {"r²SCAN": 2.24, "r²SCAN+rVV10": 2.28, "PBEsol": 2.51, "RPBE": 2.19}, "with zero-point energies": {"r²SCAN": 2.24, "r²SCAN+rVV10": 2.28, "PBEsol": 2.51, "RPBE": 2.19}}, "agreement": "r²SCAN, r²SCAN+rVV10, PBEsol and RPBE put the lowest static barrier from 2.19 to 2.51 eV, a spread of 14% of r²SCAN's value.", "diffusivity": {"log₁₀ D, with D in m²/s": {"100 °C": {"r²SCAN": -36.8, "r²SCAN+rVV10": -37.4, "PBEsol": -40.5, "RPBE": -36.2}, "400 °C": {"r²SCAN": -23.2, "r²SCAN+rVV10": -23.6, "PBEsol": -25.3, "RPBE": -22.9}, "800 °C": {"r²SCAN": -16.9, "r²SCAN+rVV10": -17.2, "PBEsol": -18.2, "RPBE": -16.7}}, "activation energy at 400 °C, eV": {"r²SCAN": 2.25, "r²SCAN+rVV10": 2.3, "PBEsol": 2.53, "RPBE": 2.21}, "log₁₀ D₀ at 400 °C, with D₀ in m²/s": {"r²SCAN": -6.4, "r²SCAN+rVV10": -6.4, "PBEsol": -6.4, "RPBE": -6.4}}, "log₁₀ of the permeability, in atoms m⁻¹ s⁻¹": {"under B₂H₆ and H₂": {"100 °C": {"r²SCAN": -25.9, "r²SCAN+rVV10": -25.6, "PBEsol": -26.3, "RPBE": -22.8}, "400 °C": {"r²SCAN": -2.0, "r²SCAN+rVV10": -1.8, "PBEsol": -2.2, "RPBE": -0.3}, "800 °C": {"r²SCAN": 9.1, "r²SCAN+rVV10": 9.3, "PBEsol": 9.0, "RPBE": 10.2}}}}, "the lowest form, in r²SCAN": {"form": "The guest lies 1.8 Å from the nearest site, which is one of C.", "guest's nearest atoms' distances, Å": {"C": [1.69, 1.69, 1.69, 1.69], "V": [2.08, 2.08, 2.08, 2.08]}, "guest's Bader charge, e": 1.17, "guest's Bader volume, Å³": 3.1, "quanta of the guest's vibrations, meV": [86, 86, 86], "relaxation volume, Å³": 7.0, "strain energy of the fixed cell, eV": 0.04, "atoms around the guest (x y z from it, Å)": "C -0.97 0.97 -0.97; C 0.97 0.97 0.97; C 0.97 -0.97 -0.97; C -0.97 -0.97 0.97; V -1.20 -1.20 -1.20; V -1.20 1.20 1.20; V 1.20 -1.20 1.20; V 1.20 1.20 -1.20; V -3.12 1.03 -1.03; V 1.03 1.03 3.12; V 1.03 -3.12 -1.03; V -1.03 1.03 -3.12; V -1.03 3.12 -1.03; V 1.03 3.12 1.03; V 1.03 -1.03 -3.12; V 3.12 1.03 1.03; V 3.12 -1.03 -1.03; V -3.12 -1.03 1.03; V -1.03 -3.12 1.03; V -1.03 -1.03 3.12; C -1.05 3.16 1.05; C -1.05 -1.05 -3.16"}, "the highest saddle for travel in all three dimensions, in r²SCAN": {"on a hop in which": "the guest moves 2.08 Å", "form": "The guest lies 1.47 Å from the nearest site, which is one of V.", "guest's nearest atoms' distances, Å": {"C": [1.45, 1.45]}, "guest's Bader charge, e": 1.25, "guest's Bader volume, Å³": 3.4, "quanta of the guest's vibrations across the path, meV": [116, 148], "relaxation volume, Å³": 10.7, "strain energy of the fixed cell, eV": 0.1, "atoms around the guest (x y z from it, Å)": "C 1.03 0.00 -1.03; C -1.03 0.00 1.03; V -1.34 0.00 -1.34; V 1.34 0.00 1.34; C -1.07 2.07 -1.07; C 1.07 2.07 1.07; C -1.07 -2.07 -1.07; C 1.07 -2.07 1.07; V -1.05 2.15 1.05; V 1.05 -2.15 -1.05; V 1.05 2.15 -1.05; V -1.05 -2.15 1.05; V 1.06 0.00 -3.16; V 3.16 0.00 -1.06; V -3.16 0.00 1.06; V -1.06 0.00 3.16; C -1.05 0.00 -3.22; C 3.22 0.00 1.05; C -3.22 0.00 -1.05; C 1.05 0.00 3.22"}, "path": {"about": "These hops can be repeated without end, with any steps between forms that differ by under 0.35 Å, which are taken to have no barrier and aren't listed. Energies here are r²SCAN's with the quicker settings, which can be 0.1 eV or more off, over form A, which is the lowest. A form with no energy wasn't fully relaxed in DFT, and its shape may be a learned potential's.", "forms": {"A": {"energy, eV": 0.0, "form": "The guest lies 1.8 Å from the nearest site, which is one of C.", "guest's nearest atoms' distances, Å": {"C": [1.69, 1.69, 1.69, 1.69], "V": [2.08, 2.08, 2.08, 2.08]}}}, "hops": [{"from": "A", "to": "A", "in which": "the guest moves 2.08 Å", "top, eV": 2.24}]}, "run_times": ["a perfect crystal, relaxed in r²SCAN in VASP, 5 runs (1 to 12 atoms): 64 to 417 s each on 32 vCPUs (AMD EPYC, Intel Xeon).", "a perfect crystal, relaxed in PBEsol in VASP, 4 runs (1 to 12 atoms): 40 to 209 s each on 32 vCPUs (AMD EPYC, Intel Xeon).", "a perfect crystal, relaxed in RPBE in VASP, 4 runs (1 to 12 atoms): 35 to 324 s each on 32 vCPUs (AMD EPYC, Intel Xeon).", "a perfect crystal, relaxed in r²SCAN+rVV10 in VASP, 4 runs (1 to 12 atoms): 68 to 400 s each on 32 vCPUs (AMD EPYC, Intel Xeon).", "a reference gas, relaxed in r²SCAN in VASP, with its vibrations, 2 runs (2 to 8 atoms): 197 to 926 s each on 16 vCPUs (AMD EPYC).", "a reference gas, relaxed in PBEsol in VASP, with its vibrations, 2 runs (2 to 8 atoms): 195 to 347 s each on 16 vCPUs (AMD EPYC).", "a reference gas, relaxed in RPBE in VASP, with its vibrations, 2 runs (2 to 8 atoms): 90 to 338 s each on 16 vCPUs (AMD EPYC).", "a reference gas, relaxed in r²SCAN+rVV10 in VASP, with its vibrations, 2 runs (2 to 8 atoms): 550 to 2,376 s each on 16 vCPUs (AMD EPYC).", "single points in r²SCAN and r²SCAN+rVV10 in VASP, with Bader charges by critic2, and r²SCAN's levels on the fine mesh, 3 runs (128 to 129 atoms): 3,269 to 6,480 s each on 32 vCPUs (AMD EPYC, Intel Xeon).", "a PBEsol single point in VASP, on the coarse mesh, 3 runs (128 to 129 atoms): 987 to 1,354 s each on 16 vCPUs (AMD EPYC, Intel Xeon).", "a RPBE single point in VASP, on the coarse mesh, 3 runs (128 to 129 atoms): 889 to 1,544 s each on 16 vCPUs (AMD EPYC, Intel Xeon).", "a search for forms and paths with the learned potential PET-OMat-S 1.0, which only proposes structures (129 atoms): 569 s on 8 vCPUs (Intel Xeon).", "a search for forms and paths with the learned potential PET-MAD-S 1.6, which only proposes structures (129 atoms): 802 s on 8 vCPUs (Intel Xeon).", "the choice of the next runs, with any further paths from the learned potential PET-OMat-S 1.0, 4 runs: 2 to 4 s each on 4 vCPUs (AMD EPYC, Intel Xeon).", "a r²SCAN single point in VASP, to screen a proposed structure, 9 runs (129 atoms): 669 to 1,542 s each on 16 vCPUs (AMD EPYC, Intel Xeon).", "a r²SCAN relaxation in VASP, with the guest's force constants (129 atoms): 3,778 s on 32 vCPUs (AMD EPYC).", "a r²SCAN search for a saddle in VASP, with the guest's force constants and a descent to its ends (129 atoms): 3,758 s on 32 vCPUs (AMD EPYC).", "PBEsol single points in VASP, with and without spin, 2 runs (129 atoms): 1,524 to 2,435 s each on 16 vCPUs (AMD EPYC, Intel Xeon)."]}